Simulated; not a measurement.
{"formula": "Ag3ZrBr8", "space_group": "R-3m", "property": "electric field gradients and quadrupole couplings", "method": {"name": "r²SCAN+rVV10", "program": "dft", "known_error": "In our tests on 74 crystals, none a known magnet or with a U, 83 quadrupole couplings lay typically 10% from the measured ones, but small ones can be far off, and in four salts with nearly degenerate d orbitals Fe's Mössbauer splittings were mostly 1.6 to 3 times too large."}, "notes": ["The gradients are for atoms at rest. Vzz is the tensor's principal value of largest size. A coupling is the size of eQVzz/h, for the isotope's tabulated quadrupole moment Q (Stone, IAEA, INDC(NDS)-0833, 2021). A site's number counts its element's sites in the structure's order.", "The gradients are those of the magnetic state, whose order, uneven filling of the orbitals or slight distortion can give a site a gradient or an asymmetry that the structure's symmetry forbids. Where it makes a site's atoms differ, the largest is given. An NQR line leaves out the hyperfine field of that order, which would split it.", "The remaining notes are on the crystal's structure and ground state.", "Without a U, r²SCAN+rVV10 can turn an insulating oxide or halide with moments into a metal.", "r²SCAN+rVV10 can give a metal moments that are too large, or that the real one lacks, and can choose the wrong order."], "caution": "Some of these results are doubtful; see the notes after them.", "values": {"sites": {"Ag": {"Vzz_1e21_V_per_m2": 1.76, "asymmetry": 0.66}, "Zr": {"Vzz_1e21_V_per_m2": -1.63, "asymmetry": 0.0, "isotope": "91Zr", "quadrupole_coupling_size_MHz": 6.93, "highest_NQR_line_MHz": 2.08}, "Br1": {"Vzz_1e21_V_per_m2": -12.3, "asymmetry": 0.0, "Vzz_axis": "along c", "isotope": "79Br", "quadrupole_coupling_size_MHz": 92.2, "highest_NQR_line_MHz": 46.1}, "Br2": {"Vzz_1e21_V_per_m2": 7.13, "asymmetry": 0.29, "Vzz_axis": "towards a neighbouring Zr", "isotope": "79Br", "quadrupole_coupling_size_MHz": 53.2, "highest_NQR_line_MHz": 27.0}}}, "structure": {"cell": {"a": 8.055, "c": 18.185}, "sites": [["Ag", "9d", 0.5, 0, 0.5], ["Zr", "3b", 0, 0, 0.5], ["Br", "6c", 0, 0, 0.2377], ["Br", "18h", 0.1516, 0.8484, 0.5873]], "relaxed_in": "r²SCAN+rVV10", "starting_structure": "a calculated one from the Alexandria database"}, "ground_state": {"method": "r²SCAN+rVV10", "program": "dft", "energy_above_hull_meV_per_atom": 27, "magnetic_order": "ferromagnetic", "kind_of_order_is_decided_in_this_method": false}, "notes_on_the_results": {"notes": ["By Löwdin's projections, Br1's p orbital along the axis of Vzz holds 1.86 electrons, and the two across it 1.78 each on average; Br2's p orbital along the axis of Vzz holds 1.74 electrons, and the two across it 1.82 each on average. These counts move charge from anions to cations, so they compare only between sites with like neighbours, and to about 0.03 electron. In our tests an imbalance of under 0.2 electron followed the gradient poorly.", "At Ag and Zr, a coarser mesh of k-points may change the gradient by up to a quarter, or by 0.04 × 10²¹ V/m² where it is small.", "The remaining notes are on the crystal's structure and ground state.", "The magnetic order is undecided, since a rougher run with opposed spins, which are slight within the atomic spheres, ended near or below parallel spins and wasn't followed up.", "The ground state's Fermi level lies about 0.2 eV below a gap of about 1.9 eV, with 1 hole between them for every 12 atoms."]}, "run_times": {"this_property": ["r²SCAN+rVV10 single point with electric field gradients, 2 runs (12 atoms, spin-polarised): 36 s (7×7×7 k-mesh) and 65 s (676 k-points) on 16 vCPUs (Intel Xeon).", "r²SCAN+rVV10 single point (12 atoms, 7×7×7 k-mesh, spin-polarised): 31 s on 16 vCPUs (Intel Xeon).", "Together these used 35 vCPU-minutes."]}}